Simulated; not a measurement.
{"formula": "MnFeSe4", "space_group": "C2/m", "property": "magnetic ground state among collinear orders", "method": {"name": "r²SCAN+rVV10", "program": "dft", "known_error": "On metals of V to Ni other than oxides and halides in our tests, it told rightly whether a magnet has a net moment or is an antiferromagnet in 82 of 96, made strong magnets' net moments 14% too large on average, and gave moments to 13 of 22 that have no magnetic order. Its competing phases and elements may have used any of our builds. Put on one zero, their energies agreed within 0.13 meV per atom in nine of ten, but about one magnetic run in fifty ended in another state."}, "notes": ["The moments are spins alone, and a site's is that within a sphere whose radius is about 0.4 of its atom's shortest bond.", "A label such as Se1 counts that element's sites, in the structure's order.", "The polarisation is averaged over about 0.1 eV.", "Moments that are too large can reverse the polarisation's sign, as they do in iron.", "In our tests, without rVV10, r²SCAN made most magnetic metals' net moments too large, a few by over half. A weak moment can be several times too large, and even a large one may not be real.", "Without a U, r²SCAN+rVV10 can turn an insulating sulfide or selenide with moments into a metal, as r²SCAN did GaV₄S₈ in our tests, though most such metals had no gap in HSE06 either."], "caution": "Some of these results are doubtful; see the notes after them.", "values": {"magnetic_order": "ferrimagnetic", "kind_of_order_is_decided_in_this_method": false, "net_moment_μB_per_formula_unit": 3.07, "magnetisation_T": 0.3, "site_moments_μB": {"Mn": 3.27, "Fe": [2.5, -2.16], "Se1": -0.09, "Se2": -0.11}, "spin_polarisation_at_fermi_level_percent": 54, "list_of_orders": [{"order": "the ground state's order (spins opposed in half of the Fe–Mn pairs at 3.53 Å, none of the Mn–Mn pairs at 3.60 Å and half of the Fe–Mn pairs at 5.52 Å)", "energy_meV_per_magnetic_atom": -12.8}, {"order": "spins opposed in half of the Fe–Mn pairs at 3.53 Å, all of the Mn–Mn pairs at 3.60 Å and all of the Fe–Mn pairs at 5.52 Å", "energy_meV_per_magnetic_atom": -5.7}, {"order": "parallel spins", "energy_meV_per_magnetic_atom": 0}, {"order": "Fe opposed to Mn (spins opposed in all of the Fe–Mn pairs at 3.53 Å, none of the Mn–Mn pairs at 3.60 Å and all of the Fe–Mn pairs at 5.52 Å)", "energy_meV_per_magnetic_atom": 12.8}]}, "structure": {"cell": {"a": 12.692, "b": 3.556, "c": 6.086, "beta": 118.28}, "sites": [["Mn", "2a", 0, 0, 0], ["Fe", "2d", 0, 0.5, 0.5], ["Se", "4i", 0.1213, 0, 0.46], ["Se", "4i", 0.3767, 0, 0.0486]], "relaxed_in": "r²SCAN+rVV10", "starting_structure": "a calculated one from the Alexandria database"}, "ground_state": {"method": "r²SCAN+rVV10", "program": "dft", "energy_above_hull_meV_per_atom": 58}, "notes_on_the_results": {"notes": ["By their coarse meshes of k-points, the list's energies can be several meV off.", "The magnetic order is undecided, since the lowest states are too close to rank with confidence. One of them has opposed spins and no net moment, and the values are for another. Spins are opposed in half of the Fe–Mn pairs at 3.52 Å and in all of the Fe–Fe pairs at 3.56 Å.", "This is the lowest state found from 22 collinear starts. The list's distances and energies, per Mn or Fe atom, are from rougher runs with fewer k-points, on the structure relaxed from parallel spins. With the two compared states relaxed and with the full k-points, this state lies 18.7 meV per Mn or Fe atom below parallel spins. The list leaves out further states, from +1.0 up.", "In its magnetic order, a distortion shifts atoms by up to 0.02 Å, which is averaged out in the structure that is given. Before that averaging, half of Fe has 6 Se (4 at 2.45 and 2 at 2.46 Å) and half has 6 Se at 2.42 Å."]}}